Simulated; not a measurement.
{"formula": "AgAsF6", "space_group": "Fm-3m", "property": "electric field gradients and quadrupole couplings", "method": {"name": "r²SCAN", "program": "dft", "known_error": "In our tests on 74 crystals, 83 quadrupole couplings of various elements lay typically 10% from the measured ones, and within 25% four times in five, though small ones can be far off."}, "notes": ["The gradients are for atoms at rest. Vzz is the tensor's principal value of largest size.", "The remaining notes are on the crystal's structure and ground state.", "r²SCAN puts Cu's and Ag's filled d levels too high, so such a compound's gap is typically 1 to 2 eV too narrow, and can close."], "caution": "The crystal's structure or ground state is in some doubt; see the notes after the results.", "structure": {"cell": {"a": 8.34}, "sites": [["Ag", "4a", 0, 0, 0], ["As", "4b", 0.5, 0.5, 0.5], ["F", "24e", 0.291, 0, 0]], "relaxed_in": "r²SCAN", "starting_structure": "a calculated one from the Materials Project"}, "values": {"sites": {"Ag": {"Vzz_1e21_V_per_m2": 0.0}, "As": {"Vzz_1e21_V_per_m2": 0.0}, "F": {"Vzz_1e21_V_per_m2": 21.4, "asymmetry": 0.0, "Vzz_axis": "along ⟨100⟩ (towards a neighbouring As)"}}}, "ground_state": {"method": "r²SCAN", "program": "dft", "energy_above_hull_meV_per_atom": 25, "magnetic_order": "none"}, "notes_on_the_results": {"notes": ["Among the atoms of F, Vzz lies along 3 different directions.", "By Löwdin's projections, F's p orbital along the axis of Vzz holds 1.68 electrons, and the two across it 1.96 each on average. These counts move charge from anions to cations, so they compare only between sites with like neighbours, and to about 0.03 electron. In our tests such counts followed large changes of a gradient, but not always those of about 10%.", "The remaining notes are on the crystal's structure and ground state.", "The crystal lies 25 meV per atom above another structure of this formula, one from Alexandria in space group R-3."]}, "run_times": {"this_property": ["r²SCAN single point with electric field gradients (8 atoms, 7×7×7 k-mesh): 4 s on 4 vCPUs (AMD EPYC).", "r²SCAN single point (8 atoms, 7×7×7 k-mesh): 5 s on 4 vCPUs (AMD EPYC).", "Together these used 36 vCPU-seconds."]}}